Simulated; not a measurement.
{"material": "amorphous Ge₂₈Te₃₇Se₃₅", "family": "selector and phase-change alloys", "design": {"base": "Se", "second": "Te", "second_percent": 37, "third": "Ge", "third_percent": 28, "fourth": null, "fourth_percent": 0}, "nominal_atomic_percent": {"Ge": 28.0, "Se": 35.0, "Te": 37.0}, "method": "One cell of this glass, which learned potentials quenched from the melt and DFT then relaxed. One cell's values scatter about the glass's. The melts were cooled under a load, which was chosen to bring six trial glasses near their measured densities. So fast a quench leaves more disorder than a real glass has, and the composition may really crystallise or unmix. VASP then calculated the cells in r²SCAN+rVV10 at one k-point, without spin. A cell counts as relaxed if no force is over 0.15 eV/Å. A learned potential proposes how the ions follow a strain or a field, and directions in which it slides are pinned. That can leave one cell's modulus a fifth too high. The moduli are Voigt's averages, an upper bound. Neighbours are counted within 0.4 Å of the sum of their covalent radii but not across four-membered rings, and their means are over the atoms. The mean bond length averages each kind of bond's median. The formation energy is from the elements' crystals and molecules, whose runs had their own cutoff and k-meshes, with no correction. The electrons' responses are plain r²SCAN's. The spectrum is of independent electrons on a finer mesh, with the empty bands raised by HSE06's shift. Tauc's line is fitted where α is 100,000 to 400,000 per cm. The index is at 1550 nm, from that spectrum alone. The index leaves out the defects' absorption, below the Tauc gap or under 0.25 eV in r²SCAN. A nearly gapless cell's index can be a fifth from the others'.", "check_against_measurements": {"summary": "Against measurements on chalcogenide films and glasses, this method's mean error, and its root-mean-square error in a change, were: density 3% low and 4% (32 cases, and 1 with no value); Young's modulus 14% low and 20% (32 cases); index 7% high and 11% (18 cases); dielectric constant κ 4% high and 24% (8 cases, and 2 with no value); Tauc gap 22% low and 29% (27 cases). Over amorphous materials of all sorts, they were 1% high and 2% for 50 bond lengths, and 1% high and 13% for 53 coordination numbers. Between like materials the Tauc gap did no better than predicting no change. There were too few cases to judge dielectric constant κ. No formation energy or thermal conductivity was compared.", "properties": {"density": {"bar": "met", "least_change_taken_as_resolved": "10%"}, "Young's modulus": {"bar": "missed, with an error in a change of 20%, against a bar of 13% and 44% for predicting no change", "least_change_taken_as_resolved": "22%"}, "refractive index": {"bar": "missed, with an error in a change of 11%, against a bar of 3.5% and 22% for predicting no change", "least_change_taken_as_resolved": "13%"}, "mean bond length": {"bar": "missed, with an error in a change of 2.7% among films, against a bar of 2% and 22% for predicting no change", "least_change_taken_as_resolved": "4%"}, "mean coordination number": {"bar": "missed, with an error in a change of 13% (15% among films), against a bar of 10% and 69% for predicting no change", "least_change_taken_as_resolved": "17%"}}, "failed": {"Tauc gap, between like materials": "an error in a change of 29%, against a bar of 9% and 24% for predicting no change"}}, "atoms_in_the_cell": {"Ge": 28, "Se": 35, "Te": 37}, "density_g_per_cm3": 4.826, "youngs_modulus_gpa": 18.867, "mean_coordination": 2.62, "mean_bond_length_angstrom": 2.526, "formation_energy_ev_per_atom": -0.063, "refractive_index": 3.317, "tauc_gap_ev": 0.751, "bulk_modulus_gpa": 13.256, "shear_modulus_gpa": 7.47, "hse06_gap_between_levels_at_gamma_ev": 1.228, "failures": ["It gave no response to a field. The electrons didn't reach self-consistency."], "structure_from_the_learned_potential": {"cubic_cell_side_angstrom": 14.735, "positions_angstrom": {"Ge": [[11.343, 3.871, 11.36], [7.654, 6.113, 3.574], [0.168, 8.066, 1.818], [9.674, 10.396, 3.884], [3.243, 12.597, 5.938], [13.935, 14.209, 1.5], [9.472, 13.85, 5.548], [12.719, 12.697, 12.733], [14.704, 5.444, 3.371], [7.438, 10.66, 0.484], [7.185, 0.222, 9.756], [12.643, 2.611, 1.861], [13.657, 8.042, 9.271], [0.958, 14.414, 7.922], [8.127, 8.785, 5.092], [5.173, 3.994, 2.489], [0.476, 10.274, 11.663], [5.647, 5.916, 11.121], [3.472, 1.578, 1.444], [7.093, 5.64, 14.682], [5.388, 7.886, 7.657], [2.301, 7.26, 10.222], [3.553, 9.699, 4.768], [9.932, 8.217, 13.039], [13.046, 13.379, 5.14], [11.26, 1.298, 13.817], [13.2, 5.736, 14.639], [10.826, 7.052, 9.952]], "Se": [[13.314, 12.429, 2.939], [8.697, 5.148, 1.649], [10.597, 1.52, 11.571], [6.541, 8.206, 3.392], [2.982, 3.263, 3.067], [14.437, 1.442, 2.829], [3.746, 7.593, 5.946], [13.224, 2.526, 14.253], [1.419, 10.036, 1.361], [1.627, 11.096, 5.055], [9.449, 9.529, 1.694], [7.523, 7.898, 14.013], [12.473, 4.953, 2.352], [11.495, 0.432, 5.536], [0.864, 13.538, 14.723], [13.637, 3.525, 10.635], [2.767, 12.887, 8.261], [9.08, 8.359, 10.748], [11.87, 13.859, 0.051], [9.342, 6.708, 5.111], [0.393, 14.418, 5.59], [9.359, 1.953, 0.268], [7.345, 9.237, 7.304], [1.449, 8.193, 12.254], [10.159, 4.799, 9.498], [9.46, 12.712, 3.44], [11.693, 7.987, 7.93], [12.741, 8.016, 0.856], [6.152, 4.575, 4.581], [11.878, 9.784, 4.584], [12.771, 7.206, 11.322], [14.622, 7.67, 4.177], [5.162, 11.255, 5.606], [14.459, 10.271, 9.407], [4.966, 5.847, 0.994]], "Te": [[7.627, 14.244, 12.246], [2.474, 2.284, 13.894], [0.459, 3.794, 5.299], [3.773, 0.182, 4.865], [9.86, 11.087, 13.936], [12.907, 4.667, 6.652], [6.808, 13.07, 1.668], [6.55, 12.908, 8.275], [3.668, 9.186, 2.175], [0.724, 6.471, 8.321], [5.361, 2.084, 10.135], [1.482, 5.843, 1.309], [0.093, 14.202, 12.029], [3.201, 5.109, 11.366], [4.326, 1.922, 7.531], [10.505, 12.592, 11.444], [2.176, 12.291, 11.763], [4.071, 9.153, 9.595], [12.302, 11.308, 6.584], [9.193, 12.229, 7.588], [8.075, 2.705, 6.703], [10.39, 1.492, 2.594], [9.315, 1.348, 8.72], [6.068, 1.839, 1.387], [4.19, 0.488, 12.73], [13.55, 13.94, 9.304], [6.277, 5.628, 8.595], [1.697, 2.172, 8.347], [2.633, 14.004, 2.413], [7.075, 4.189, 12.491], [13.435, 10.38, 13.567], [4.56, 12.846, 0.028], [13.044, 2.425, 8.414], [5.883, 12.09, 12.278], [10.676, 5.313, 13.454], [7.505, 0.647, 4.923], [5.755, 8.415, 11.982]]}}, "structure_relaxed_by_dft": {"cubic_cell_side_angstrom": 14.851, "positions_angstrom": {"Ge": [[11.57, 3.975, 11.544], [7.611, 6.149, 3.503], [0.161, 8.065, 1.966], [9.779, 10.438, 4.036], [2.984, 12.576, 6.107], [13.971, 14.226, 1.587], [9.425, 14.097, 5.647], [13.186, 12.864, 12.668], [14.835, 5.393, 3.529], [7.848, 10.879, 0.404], [7.1, 0.569, 9.86], [12.727, 2.591, 1.812], [13.871, 8.206, 9.552], [0.494, 14.382, 7.816], [8.18, 8.8, 5.09], [5.137, 3.925, 2.336], [0.749, 10.416, 11.847], [5.744, 6.057, 11.248], [3.508, 1.431, 1.275], [7.111, 5.822, 14.759], [5.436, 7.87, 7.667], [2.404, 7.363, 10.372], [3.489, 9.686, 4.927], [9.868, 8.327, 13.449], [12.917, 13.515, 5.137], [11.439, 1.324, 13.806], [13.374, 5.782, 0.009], [11.041, 7.196, 10.286]], "Se": [[13.093, 12.497, 2.951], [8.701, 5.233, 1.583], [10.794, 1.627, 11.568], [6.597, 8.295, 3.346], [2.968, 3.11, 2.925], [14.499, 1.398, 2.814], [3.8, 7.519, 5.975], [13.348, 2.604, 14.332], [1.416, 10.05, 1.554], [1.486, 10.977, 5.146], [9.667, 9.74, 1.777], [7.312, 8.169, 14.289], [12.597, 4.897, 2.449], [11.451, 0.57, 5.409], [0.957, 13.502, 0.268], [13.851, 3.595, 10.826], [2.27, 12.871, 8.374], [9.238, 8.45, 11.073], [12.115, 13.99, 14.699], [9.277, 6.645, 5.104], [0.255, 14.344, 5.436], [9.505, 1.916, 0.112], [7.352, 9.27, 7.276], [1.664, 8.307, 12.433], [10.37, 4.958, 9.735], [9.37, 12.757, 3.67], [11.882, 8.161, 8.25], [12.923, 8.08, 0.854], [6.079, 4.571, 4.424], [11.921, 9.872, 4.816], [13.011, 7.362, 11.616], [14.594, 7.626, 4.31], [4.963, 11.26, 5.955], [14.81, 10.393, 9.6], [4.943, 5.811, 0.867]], "Te": [[7.931, 14.487, 12.163], [2.466, 1.98, 13.804], [0.645, 3.74, 5.45], [3.523, 0.061, 5.061], [10.274, 11.153, 13.871], [13.196, 4.681, 6.754], [6.868, 13.05, 1.692], [6.427, 13.43, 8.275], [3.683, 9.215, 2.343], [0.753, 6.556, 8.544], [5.174, 2.326, 10.316], [1.541, 5.871, 1.521], [0.319, 14.211, 11.57], [3.3, 5.236, 11.579], [4.104, 1.323, 7.56], [11.079, 12.254, 11.317], [2.421, 12.461, 12.001], [4.188, 9.224, 9.583], [12.243, 11.641, 6.801], [9.027, 12.641, 7.816], [8.133, 2.959, 6.624], [10.475, 1.401, 2.459], [9.209, 1.681, 8.769], [6.104, 1.752, 1.313], [4.558, 0.606, 12.607], [12.942, 14.032, 8.743], [6.226, 5.597, 8.689], [1.479, 1.975, 8.296], [2.67, 13.91, 2.147], [7.262, 4.403, 12.587], [13.828, 10.614, 13.739], [4.829, 12.835, 14.586], [13.087, 2.549, 8.62], [6.413, 12.17, 12.347], [10.9, 5.458, 13.594], [7.534, 0.842, 4.904], [5.819, 8.613, 11.966]]}}, "run_times": ["melt and quench on a learned NEP in LAMMPS, and an anneal on PET-MAD-S 1.6, 6 runs (100 atoms): 831 to 1,000 s each on 4 vCPUs (AMD EPYC).", "r²SCAN+rVV10 relaxation in VASP, 6 runs (100 atoms): 878 to 1,799 s each on 16 vCPUs (AMD EPYC, Intel Xeon).", "r²SCAN response to a field in VASP, 2 runs (100 atoms): 3,145 to 5,587 s each on 16 vCPUs (AMD EPYC).", "r²SCAN+rVV10 force constants in VASP, 2 runs (100 atoms): 783 to 799 s each on 16 vCPUs (AMD EPYC, Intel Xeon).", "r²SCAN+rVV10 elastic constants in VASP, 6 runs (100 atoms): 1,223 to 1,953 s each on 16 vCPUs (AMD EPYC).", "HSE06 levels in VASP, 4 runs (100 atoms): 175 to 306 s each on 16 vCPUs (AMD EPYC).", "r²SCAN optical spectrum in VASP, 4 runs (100 atoms): 525 to 1,048 s each on 16 vCPUs (AMD EPYC).", "r²SCAN response to a field in VASP, with no result, 2 runs: 194 to 7,625 s each on 16 vCPUs (AMD EPYC)."]}